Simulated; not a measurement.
{"material": "SrHf₀.₅Ge₀.₅O₃/PbZr₀.₅Ti₀.₅O₃ on SrHf₀.₅Ge₀.₅O₃(001)", "family": "junctions of perovskite oxides", "design": {"substrate": "SrHf0.5Ge0.5O3", "face": "001", "first": "SrHf0.5Ge0.5O3", "second": "PbZr0.5Ti0.5O3"}, "junction": "SrHf₀.₅Ge₀.₅O₃/PbZr₀.₅Ti₀.₅O₃ on SrHf₀.₅Ge₀.₅O₃(001)", "structure": "perovskite", "substrate": "SrHf₀.₅Ge₀.₅O₃", "face": "(001)", "method": {"program": "dft", "version": "0.2.0 for most permittivities and relaxations of superlattices", "settings": "PAW at 520 eV. Each layer is relaxed in r²SCAN as a strained bulk crystal. Its band edges are those of a dielectric-dependent hybrid, which is PBE0 with its share of exact exchange set once to the inverse of the layer's electronic permittivity in r²SCAN. r²SCAN adds the shifts from a finer k-mesh and from spin–orbit coupling. The potentials at the atoms of an r²SCAN superlattice line up the two layers, whose middles are held while the interfaces relax, and the barriers are the mean of its two interfaces'."}, "check_against_measurements": {"summary": "The barrier for holes was compared with five measured junctions (Schafranek et al., 2011; Treske et al., 2015; Baniecki et al., 2017; Kim et al., 2019; Hoffmann et al., 2026), which are too few for a verdict. Two of the five are photoemission values that their authors think 0.3 and 0.4 eV too small, and two more junctions were left out since laboratories disagree. Its mean error was 0.58 eV in a value, more than the measured values' mean size of 0.34 eV, and 0.43 eV in a change between two junctions, which beats predicting no change (0.73 eV) only through one of the five. Two barriers calculated as 1.1 eV were measured as 0.16 and 0.30 eV, and one calculated as −0.54 eV as 0.15 eV. HSE06, which hadn't been chosen beforehand, did better on the same five, with 0.37 eV in a value and 0.16 eV in a change. The barrier for electrons did worse than predicting no change, with a mean error of 1.2 eV on six junctions, whose values were derived from valence offsets and gaps, or from tunnelling fits that their authors call underestimates (Kim et al., 2017 and 2019; Cho et al., 2021). Alloys and the gaps are unchecked.", "properties": {"barrier for holes": {"bar": "missed, with too few cases, an error in a change of 0.43 eV, against a bar of 0.35 and 0.73 for predicting no change, and an error in a value of 0.58 eV, against a bar of 0.17", "least_change_taken_as_resolved": "0.75 eV"}}, "failed": {"barrier for electrons": "an error in a change of 0.83 eV, against a bar of 0.13 and 0.27 for predicting no change"}}, "warnings": "An alloy is one small ordered cell, the interfaces are undoped, and the atoms don't vibrate. Whether a layer could be grown, or would relax its strain, separate or take another structure, is untested. Each bulk layer keeps a centre of inversion, so a ferroelectric is calculated unpolarised. The superlattice's free planes can polarise. In five junctions with a titanate, barring their moves in the plane changed the r²SCAN line-up by up to 0.05 eV. Relaxed in the DFT code's r²SCAN, eleven alloys' lattice constants lay from 0.1% below to 0.8% above the interpolated ones, so an alloy's strains can be out by that much. Two B cations in equal amounts are in rock-salt order, whose gap may be far from a random alloy's. The layers share an AO plane at one interface and a BO₂ plane at the other, and the barriers are the mean of the two. Those planes leave no charge even where the cations' valences differ, so any electron gas is left out.", "definitions": "The barrier for electrons is the second layer's conduction edge less the first's, and that for holes is the first's valence edge less the second's. Of the four methods, the last is the result, and the only one that the check against measurements speaks of. The substrate only sets the lattice in the plane. Strain is positive under tension, against a lattice that in an alloy is interpolated linearly between calculated ones.", "barriers_from_the_first_layer_into_the_second_eV": {"r²SCAN": {"electrons": -2.369, "holes": -0.545}, "HSE06": {"electrons": -2.331, "holes": -0.899}, "dielectric-dependent hybrid": {"electrons": -2.688, "holes": -1.359}, "that hybrid with spin–orbit coupling": {"electrons": -2.735, "holes": -1.351}}, "calculated_alignment": "straddling (type I)", "layers": [{"material": "SrHf₀.₅Ge₀.₅O₃", "is_an_ordered_model_of_an_alloy": true, "strains_along_the_cell_vectors_in_the_plane_percent": [0.0, 0.0], "principal_strains_in_the_plane_percent": [0.0, 0.0], "strain_along_the_growth_percent": -0.02, "mean_bonds_A": {"Hf–O": 2.059, "Ge–O": 1.897}, "mean_B_O_B_angles_degrees": {"in the plane": 172.6, "across the plane": 169.8}, "electronic_permittivity_r2scan": 4.01, "share_of_exact_exchange": 0.249, "orbitals_of_the_edges_r2scan": {"valence": {"O 2p": 0.998}, "conduction": {"O 2s": 0.176, "O 2p": 0.131, "Hf 6s": 0.018, "Hf 5d": 0.328, "Ge 4s": 0.344}}, "gap_eV": {"r²SCAN": 5.274, "HSE06": 6.427, "dielectric-dependent hybrid": 7.175, "that hybrid with spin–orbit coupling": 7.165}, "structure_before_relaxing_A": {"symbols": ["O", "O", "O", "O", "O", "O", "O", "O", "O", "O", "O", "O", "Hf", "Ge", "Ge", "Hf", "Sr", "Sr", "Sr", "Sr"], "cell": [[5.579, 0.0, 0.0], [0.0, 5.579, 0.0], [0.0, 0.0, 7.89]], "positions": [[1.255275, 1.534225, -0.197247], [4.044775, 1.255275, 0.197247], [1.534225, 4.323725, -0.197247], [4.323725, 4.044775, 0.197247], [0.278954, 0.0, 1.9725], [2.510546, 2.7895, 1.9725], [1.255275, 1.534225, 4.142247], [4.044775, 1.255275, 3.747753], [1.534225, 4.323725, 4.142247], [4.323725, 4.044775, 3.747753], [-0.278954, 0.0, 5.9175], [3.068454, 2.7895, 5.9175], [0.0, 0.0, 0.0], [2.7895, 2.7895, 0.0], [0.0, 0.0, 3.945], [2.7895, 2.7895, 3.945], [2.7895, 0.0, 1.9725], [0.0, 2.7895, 1.9725], [2.7895, 0.0, 5.9175], [0.0, 2.7895, 5.9175]]}, "structure_after_relaxing_A": {"symbols": ["O", "O", "O", "O", "O", "O", "O", "O", "O", "O", "O", "O", "Hf", "Ge", "Ge", "Hf", "Sr", "Sr", "Sr", "Sr"], "cell": [[5.579, 0.0, 0.0], [0.0, 5.579, 0.0], [-0.005944, 0.0, 7.888163]], "positions": [[1.446825, 1.451748, 7.760987], [4.124968, 1.45048, 0.127168], [1.448088, 4.12852, 7.760995], [4.126231, 4.127252, 0.127176], [0.174148, 5.1e-05, 2.053296], [2.61238, 2.789551, 1.890786], [1.332496, 1.33902, 4.07125], [4.239297, 1.337752, 3.816906], [1.333759, 4.241248, 4.071258], [4.24056, 4.23998, 3.816914], [5.398908, -5.1e-05, 5.834868], [2.960676, 2.789449, 5.997377], [0.0, 0.0, -0.0], [2.7895, 2.7895, 0.0], [-0.002972, 0.0, 3.944082], [2.786528, 2.7895, 3.944082], [2.792705, -0.00035, 1.970781], [-0.006177, 2.78915, 1.9733], [2.780351, 0.00035, 5.917382], [0.000233, 2.78985, 5.914863]]}}, {"material": "PbZr₀.₅Ti₀.₅O₃", "is_an_ordered_model_of_an_alloy": true, "strains_along_the_cell_vectors_in_the_plane_percent": [-2.21, -2.21], "principal_strains_in_the_plane_percent": [-2.21, -2.21], "strain_along_the_growth_percent": 2.39, "mean_bonds_A": {"Zr–O": 2.088, "Ti–O": 1.964}, "mean_B_O_B_angles_degrees": {"in the plane": 159.5, "across the plane": 172.3}, "electronic_permittivity_r2scan": 6.72, "share_of_exact_exchange": 0.149, "orbitals_of_the_edges_r2scan": {"valence": {"O 2p": 0.747, "Pb 6s": 0.245}, "conduction": {"O 2p": 0.017, "Zr 4d": 0.224, "Ti 3d": 0.735, "Pb 6p": 0.023}}, "gap_eV": {"r²SCAN": 2.36, "HSE06": 3.197, "dielectric-dependent hybrid": 3.129, "that hybrid with spin–orbit coupling": 3.079}, "structure_before_relaxing_A": {"symbols": ["O", "O", "O", "O", "O", "O", "O", "O", "O", "O", "O", "O", "Zr", "Ti", "Ti", "Zr", "Pb", "Pb", "Pb", "Pb"], "cell": [[5.579, 0.0, 0.0], [0.0, 5.579, 0.0], [0.0, 0.0, 8.176839]], "positions": [[1.255275, 1.534225, -0.204423], [4.044775, 1.255275, 0.204423], [1.534225, 4.323725, -0.204423], [4.323725, 4.044775, 0.204423], [0.278947, 0.0, 2.04421], [2.510553, 2.7895, 2.04421], [1.534225, 1.255275, 4.292843], [4.323725, 1.534225, 3.883996], [1.255275, 4.044775, 4.292843], [4.044775, 4.323725, 3.883996], [-0.278947, 0.0, 6.132629], [3.068447, 2.7895, 6.132629], [0.0, 0.0, 0.0], [2.7895, 2.7895, 0.0], [0.0, 0.0, 4.08842], [2.7895, 2.7895, 4.08842], [2.7895, 0.0, 2.04421], [0.0, 2.7895, 2.04421], [2.7895, 0.0, 6.132629], [0.0, 2.7895, 6.132629]]}, "structure_after_relaxing_A": {"symbols": ["O", "O", "O", "O", "O", "O", "O", "O", "O", "O", "O", "O", "Zr", "Ti", "Ti", "Zr", "Pb", "Pb", "Pb", "Pb"], "cell": [[5.579, 0.0, 0.0], [0.0, 5.579, 0.0], [0.001721, -0.059154, 8.260454]], "positions": [[1.195634, 1.629931, 8.240559], [3.892718, 1.197261, 0.100647], [1.688002, 4.322585, 8.159808], [4.385087, 3.889915, 0.019895], [0.106231, -0.105942, 2.120174], [2.684129, 2.865865, 2.010053], [1.596447, 1.070838, 4.150122], [4.476642, 1.562662, 4.029581], [1.104079, 3.957184, 4.230874], [3.984274, 4.449008, 4.110332], [5.474489, 0.046788, 6.14028], [2.896592, 2.653981, 6.250401], [-0.0, -0.0, -0.0], [2.7895, 2.7895, 0.0], [0.00086, -0.029577, 4.130227], [2.79036, 2.759923, 4.130227], [2.760968, -0.04934, 2.072053], [0.029393, 2.809263, 2.058174], [2.819753, -0.009814, 6.188401], [-0.027672, 2.710583, 6.20228]]}}], "superlattice": {"thicknesses_A": {"PbZr₀.₅Ti₀.₅O₃": 22.7, "SrHf₀.₅Ge₀.₅O₃": 25.6}, "atoms_held": [1, 3, 6, 8, 11, 14, 17, 20, 23, 26, 29, 31, 34, 36, 39, 42, 45, 48, 51, 53, 56, 59, 63, 66, 70, 73, 76, 79, 82, 85, 89, 92, 95, 98, 102, 105, 108, 111, 115, 118], "structure_before_relaxing_A": {"symbols": ["O", "O", "O", "O", "O", "O", "O", "O", "O", "O", "O", "O", "O", "O", "O", "O", "O", "O", "O", "O", "O", "O", "O", "O", "O", "O", "O", "O", "O", "O", "O", "O", "O", "Zr", "Zr", "Zr", "Ti", "Ti", "Ti", "Ti", "Ti", "Zr", "Zr", "Zr", "Pb", "Pb", "Pb", "Pb", "Pb", "Pb", "Pb", "Pb", "Pb", "Pb", "Pb", "O", "O", "O", "O", "O", "O", "O", "O", "O", "O", "O", "O", "O", "O", "O", "O", "O", "O", "O", "O", "O", "O", "O", "O", "O", "O", "O", "O", "O", "O", "O", "O", "O", "O", "O", "O", "O", "O", "O", "Hf", "Hf", "Hf", "Ge", "Ge", "Ge", "Ge", "Ge", "Ge", "Ge", "Hf", "Hf", "Hf", "Sr", "Sr", "Sr", "Sr", "Sr", "Sr", "Sr", "Sr", "Sr", "Sr", "Sr", "Sr", "Sr"], "cell": [[5.579, 0.0, 0.0], [0.0, 5.579, 0.0], [-0.014585, -0.162674, 48.352778]], "positions": [[1.179328, 1.526411, 48.332883], [1.195634, 1.629931, 8.240559], [1.197355, 1.570777, 16.501013], [3.894439, 1.138107, 8.361101], [3.89616, 1.078953, 16.621555], [1.671696, 4.219066, 48.252132], [1.688002, 4.322585, 8.159808], [1.689723, 4.263431, 16.420262], [4.386808, 3.830761, 8.280349], [4.388529, 3.771607, 16.540803], [0.106231, 5.473058, 2.120174], [0.107952, 5.413904, 10.380628], [0.109673, 5.35475, 18.641082], [2.684129, 2.865865, 2.010053], [2.68585, 2.806711, 10.270507], [2.687571, 2.747557, 18.530961], [1.596447, 1.070838, 4.150122], [1.598168, 1.011684, 12.410576], [1.599889, 0.95253, 20.67103], [4.476642, 1.562662, 4.029581], [4.478363, 1.503508, 12.290035], [4.480084, 1.444354, 20.550489], [1.104079, 3.957184, 4.230874], [1.1058, 3.89803, 12.491328], [1.107521, 3.838876, 20.751782], [3.984274, 4.449008, 4.110332], [3.985995, 4.389854, 12.370786], [3.987716, 4.3307, 20.63124], [5.474489, 0.046788, 6.14028], [5.47621, -0.012366, 14.400734], [2.896592, 2.653981, 6.250401], [2.898313, 2.594827, 14.510855], [2.900034, 2.535673, 22.771309], [0.0, -0.0, -0.0], [0.001721, 5.519846, 8.260454], [0.003442, 5.460692, 16.520908], [2.791221, 2.730346, 8.260454], [2.792942, 2.671192, 16.520908], [0.00086, 5.549423, 4.130227], [0.002581, 5.490269, 12.390681], [0.004302, 5.431115, 20.651135], [2.79036, 2.759923, 4.130227], [2.792081, 2.700769, 12.390681], [2.793802, 2.641615, 20.651135], [2.760968, 5.52966, 2.072053], [2.762689, 5.470506, 10.332507], [2.76441, 5.411352, 18.592961], [0.029393, 2.809263, 2.058174], [0.031114, 2.750109, 10.318628], [0.032835, 2.690955, 18.579082], [2.819753, -0.009814, 6.188401], [2.821474, 5.510032, 14.448855], [5.551328, 2.710583, 6.20228], [5.553049, 2.651429, 14.462734], [5.55477, 2.592275, 22.723188], [1.456016, 1.289074, 24.561113], [1.450072, 1.289074, 32.449276], [1.444128, 1.289074, 40.337439], [4.128215, 1.287807, 24.815457], [4.122271, 1.287807, 32.70362], [4.116327, 1.287807, 40.591783], [4.124968, 1.45048, 0.127168], [1.457279, 3.965846, 24.561121], [1.451335, 3.965846, 32.449284], [1.445391, 3.965846, 40.337447], [4.129478, 3.964579, 24.815465], [4.123534, 3.964579, 32.703628], [4.11759, 3.964579, 40.591791], [4.126231, 4.127252, 0.127176], [0.177395, 5.416378, 26.741585], [0.171451, 5.416378, 34.629748], [0.165507, 5.416377, 42.517911], [2.615627, 2.626877, 26.579075], [2.609683, 2.626877, 34.467238], [2.603739, 2.626877, 42.355401], [1.335743, 1.176347, 28.759539], [1.329799, 1.176347, 36.647702], [1.323855, 1.176347, 44.535865], [4.242544, 1.175079, 28.505195], [4.2366, 1.175079, 36.393358], [4.230656, 1.175079, 44.281521], [1.337006, 4.078574, 28.759547], [1.331062, 4.078574, 36.64771], [1.325118, 4.078574, 44.535873], [4.243807, 4.077306, 28.505203], [4.237863, 4.077306, 36.393366], [4.231919, 4.077306, 44.281529], [5.408099, 5.416276, 22.634994], [5.402155, 5.416276, 30.523157], [5.396211, 5.416276, 38.41132], [5.390267, 5.416276, 46.299483], [2.963923, 2.626776, 30.685666], [2.957979, 2.626776, 38.573829], [2.952035, 2.626776, 46.461992], [0.003247, 5.416326, 24.688289], [-0.002697, 5.416326, 32.576452], [-0.008641, 5.416326, 40.464615], [2.792747, 2.626826, 24.688289], [2.786803, 2.626826, 32.576452], [2.780859, 2.626826, 40.464615], [2.7895, 2.7895, -0.0], [0.000275, 5.416326, 28.632371], [-0.005669, 5.416326, 36.520534], [-0.011613, 5.416326, 44.408697], [2.789775, 2.626826, 28.632371], [2.783831, 2.626826, 36.520534], [2.777887, 2.626826, 44.408697], [2.795952, 5.415976, 26.65907], [2.790008, 5.415976, 34.547233], [2.784064, 5.415976, 42.435396], [-0.00293, 2.626476, 26.661589], [-0.008874, 2.626476, 34.549752], [5.564182, 2.626476, 42.437915], [2.789542, 5.416676, 22.717508], [2.783598, 5.416676, 30.605671], [2.777654, 5.416676, 38.493834], [2.77171, 5.416676, 46.381997], [0.00348, 2.627176, 30.603152], [-0.002464, 2.627176, 38.491315], [-0.008408, 2.627176, 46.379478]]}, "structure_after_relaxing_A": {"symbols": ["O", "O", "O", "O", "O", "O", "O", "O", "O", "O", "O", "O", "O", "O", "O", "O", "O", "O", "O", "O", "O", "O", "O", "O", "O", "O", "O", "O", "O", "O", "O", "O", "O", "Zr", "Zr", "Zr", "Ti", "Ti", "Ti", "Ti", "Ti", "Zr", "Zr", "Zr", "Pb", "Pb", "Pb", "Pb", "Pb", "Pb", "Pb", "Pb", "Pb", "Pb", "Pb", "O", "O", "O", "O", "O", "O", "O", "O", "O", "O", "O", "O", "O", "O", "O", "O", "O", "O", "O", "O", "O", "O", "O", "O", "O", "O", "O", "O", "O", "O", "O", "O", "O", "O", "O", "O", "O", "O", "O", "Hf", "Hf", "Hf", "Ge", "Ge", "Ge", "Ge", "Ge", "Ge", "Ge", "Hf", "Hf", "Hf", "Sr", "Sr", "Sr", "Sr", "Sr", "Sr", "Sr", "Sr", "Sr", "Sr", "Sr", "Sr", "Sr"], "cell": [[5.579, 0.0, 0.0], [0.0, 5.579, 0.0], [-0.014585, -0.162674, 48.352778]], "positions": [[1.358493, 1.377913, 48.291429], [1.195634, 1.629931, 8.240559], [1.191673, 1.574759, 16.494442], [3.894439, 1.138107, 8.361101], [3.893902, 1.081112, 16.617579], [1.529432, 4.035058, 48.252092], [1.688002, 4.322585, 8.159808], [1.685979, 4.262052, 16.420782], [4.386808, 3.830761, 8.280349], [4.384371, 3.773074, 16.54713], [0.112924, 5.509716, 2.148327], [0.107952, 5.413904, 10.380628], [0.120232, 5.374313, 18.638275], [2.663159, 2.833927, 1.982969], [2.68585, 2.806711, 10.270507], [2.677517, 2.735923, 18.533073], [1.609784, 1.059826, 4.159564], [1.598168, 1.011684, 12.410576], [1.61378, 0.945886, 20.71645], [4.490814, 1.58307, 4.023674], [4.478363, 1.503508, 12.290035], [4.489724, 1.459757, 20.565684], [1.089892, 3.943461, 4.211419], [1.1058, 3.89803, 12.491328], [1.109948, 3.842131, 20.753584], [3.966085, 4.464098, 4.079727], [3.985995, 4.389854, 12.370786], [3.96665, 4.350803, 20.621868], [5.464358, 0.037233, 6.138179], [5.47621, -0.012366, 14.400734], [2.901276, 2.665641, 6.235191], [2.898313, 2.594827, 14.510855], [2.921719, 2.616491, 22.759901], [-0.004429, -0.007076, 0.040366], [0.001721, 5.519846, 8.260454], [0.001537, 5.463019, 16.522319], [2.791221, 2.730346, 8.260454], [2.791936, 2.671505, 16.519018], [0.00769, 5.545308, 4.122054], [0.002581, 5.490269, 12.390681], [-0.005469, 5.43213, 20.654797], [2.788325, 2.754882, 4.110618], [2.792081, 2.700769, 12.390681], [2.793876, 2.63859, 20.648903], [2.779766, 5.520084, 2.056409], [2.762689, 5.470506, 10.332507], [2.754749, 5.412384, 18.606044], [0.019901, 2.778301, 2.049742], [0.031114, 2.750109, 10.318628], [0.034621, 2.688407, 18.567356], [2.825805, -0.017705, 6.185244], [2.821474, 5.510032, 14.448855], [5.547651, 2.708545, 6.196933], [5.553049, 2.651429, 14.462734], [5.560636, 2.612411, 22.684955], [1.401204, 1.353865, 24.614998], [1.450072, 1.289074, 32.449276], [1.440019, 1.296024, 40.349298], [4.052204, 1.218013, 24.797888], [4.122271, 1.287807, 32.70362], [4.112873, 1.286381, 40.594656], [4.030562, 1.368689, 0.116555], [1.542084, 4.051797, 24.593546], [1.451335, 3.965846, 32.449284], [1.450281, 3.972358, 40.340948], [4.188597, 3.909244, 24.783151], [4.123534, 3.964579, 32.703628], [4.121697, 3.96296, 40.586934], [4.20078, 4.027644, 0.08002], [0.149245, 5.406845, 26.74145], [0.171451, 5.416378, 34.629748], [0.149523, 5.402442, 42.523741], [2.649733, 2.644422, 26.579843], [2.609683, 2.626877, 34.467238], [2.615242, 2.636585, 42.362597], [1.393041, 1.119536, 28.740079], [1.329799, 1.176347, 36.647702], [1.371542, 1.128012, 44.518851], [4.30022, 1.233239, 28.515199], [4.2366, 1.175079, 36.393358], [4.279302, 1.223766, 44.299461], [1.27957, 4.022195, 28.749416], [1.331062, 4.078574, 36.64771], [1.276856, 4.032427, 44.540437], [4.186285, 4.136271, 28.525453], [4.237863, 4.077306, 36.393366], [4.183317, 4.127448, 44.322164], [5.467206, 5.466615, 22.618222], [5.413423, 5.425979, 30.523658], [5.396211, 5.416276, 38.41132], [5.423528, 5.434998, 46.319773], [2.95865, 2.626978, 30.686038], [2.957979, 2.626776, 38.573829], [2.912957, 2.594165, 46.474087], [0.006422, 5.419206, 24.689601], [-0.002697, 5.416326, 32.576452], [-0.009661, 5.417438, 40.467851], [2.791573, 2.631206, 24.683878], [2.786803, 2.626826, 32.576452], [2.782285, 2.629895, 40.468615], [2.789086, 2.781809, 0.026918], [-0.002299, 5.415706, 28.634701], [-0.005669, 5.416326, 36.520534], [-0.009704, 5.418612, 44.418784], [2.793111, 2.627457, 28.632773], [2.783831, 2.626826, 36.520534], [2.774651, 2.62774, 44.42104], [2.791361, 5.416827, 26.666225], [2.790008, 5.415976, 34.547233], [2.78326, 5.424033, 42.442424], [0.000999, 2.629504, 26.659207], [-0.008874, 2.626476, 34.549752], [5.564463, 2.635471, 42.444174], [2.792366, 5.418154, 22.724573], [2.782934, 5.407135, 30.608159], [2.777654, 5.416676, 38.493834], [2.776032, 5.420441, 46.395934], [0.003854, 2.616017, 30.604891], [-0.002464, 2.627176, 38.491315], [-0.012998, 2.625513, 46.395548]]}}, "run_times": ["r²SCAN relaxation of a strained layer in the DFT code, 4 runs (20 atoms): 43 to 58 s each on 16 vCPUs (AMD EPYC, Intel Xeon).", "r²SCAN bands and permittivity of a strained layer in the DFT code, 2 runs (20 atoms): 164 to 196 s each on 16 vCPUs (Intel Xeon).", "r²SCAN, HSE06, dielectric-dependent hybrid and spin–orbit levels of a strained layer in the DFT code, 2 runs (20 atoms): 149 to 251 s each on 16 vCPUs (AMD EPYC, Intel Xeon).", "r²SCAN relaxation of the superlattice (120 atoms): 313 s on 16 vCPUs (AMD EPYC)."]}